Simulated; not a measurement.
{"formula": "V6CoAl", "space_group": "Pm-3", "property": "optical response and colour of a metal", "method": {"name": "r²SCAN", "program": "dft", "known_error": "In our tests on 21 metals, its reflectance near 633 nm missed the measured one by 4 percentage points in the median, but by 19 to 28 in copper, TiN and AuAl₂, and in an earlier test by 38 in VN."}, "notes": ["The spectrum is that of independent particles, without local fields or spin–orbit coupling. The free electrons' damping isn't calculated, but taken as 0.1 eV. The transitions between bands are smeared by 0.1 eV, and their lifetimes, which would smooth peaks and dips, are left out.", "A reflectance is a flat surface's at normal incidence, and the colour is that of its mirror reflection in daylight. They and ε are means over polarisations. The film is free-standing and has that mean ε, and the sunlight is AM1.5G. The sphere is far smaller than the wavelength, and a value for a range is a mean over photon energy.", "The lowest plasmon is taken as the first energy at which ε₁ rises through zero with an ε₂ under 2, or under 5 if that zero is sharp. The strongest peak of energy loss can lie far higher. Over 8 eV ε₁ often grazes zero, so the plasmon can be many eV wide, and another zero could have counted. Its energy hasn't been tested against measurement.", "The remaining notes are on the crystal's structure and ground state.", "r²SCAN puts the magnetic metals Cr, Fe and Co too low in energy beside many of their compounds, so one that has been made can seem unstable, most of all where that element is among its competing phases."], "structure": {"cell": {"a": 4.691}, "sites": [["V", "6f", 0.2432, 0, 0.5], ["Co", "1a", 0, 0, 0], ["Al", "1b", 0.5, 0.5, 0.5]], "relaxed_in": "r²SCAN", "starting_structure": "a calculated one from the Open Quantum Materials Database"}, "values": {"unscreened_plasma_energy_of_free_electrons_eV": 3.02, "lowest_plasmon_eV": 19.3, "interband_onset_eV": null, "reflectance_percent": {"450 nm": 64, "550 nm": 65, "633 nm": 67, "650 nm": 67}, "permittivity_at_633_nm": {"ε1": -9.7, "ε2": 34}, "interband_ε2": {"0.5 eV": 103, "0.75 eV": 57, "1 eV": 76, "1.25 eV": 67, "1.5 eV": 46, "2 eV": 33, "3 eV": 16, "5 eV": 9.4}, "plasmonic_quality_−ε1/ε2_at_633_nm": 0.29, "colour_CIELAB": {"L*": 85, "a*": 1, "b*": 2, "C*": 2}, "sunlight_absorbed_by_an_opaque_piece_percent": 32, "daylight_through_a_10_nm_film_percent": 14, "absorption_of_a_small_sphere_in_water_um2_per_um3": {"400 to 700 nm": 11, "700 to 1350 nm": 2.6}, "mean_interband_ε2_from_800_to_2500_nm": 66}, "ground_state": {"method": "r²SCAN", "program": "dft", "energy_above_hull_meV_per_atom": 62, "magnetic_order": "none"}, "notes_on_the_results": {"notes": ["The mean ε₁ first rises through zero at 0.66 eV, but with an ε₂ of 61 that is too damped to count as a plasmon. The lowest zero that is sharp, or has little loss, is the plasmon at 19.30 eV.", "Up to 8 eV, the mean ε₂ of the transitions between bands has local peaks of 78 at 1.1 eV and 5.3 at 7.3 eV. It is already over 1 at 0.3 eV, the lowest energy that is looked at, so no onset is given. A clear window, in which it stays under 1 just above the plasmon, is looked for only where the plasmon lies under 5 eV.", "The absorption of a small sphere of it in water has no strong, clear peak between 0.5 and 5 eV, but rises to 50 μm² per μm³ by 5 eV. The sphere's plasmon needs ε₁ near −3.5 and a small ε₂."]}, "run_times": {"this_property": ["r²SCAN single point with independent-particle optics (8 atoms, 9×9×9 k-mesh, 119 bands, k·p interpolation between the k-points): 52 s on 4 vCPUs (AMD EPYC)."]}}